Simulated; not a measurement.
{"formula": "LuTaO4", "space_group": "P2/c", "property": "barrier to an ion's migration", "of": {"ion": "O", "charge": -2, "mechanism": "vacancy", "path": "the easiest"}, "method": {"name": "HSE06 in a supercell, on paths from nudged elastic bands in the learned potential PET-MAD", "program": "The DFT code, with UPET 0.3.1 and ASE 3.30 for the paths", "known_error": "In our tests on 21 barriers of charged defects in insulators, nearly all of them vacancies, HSE06 missed the measured one by 0.16 eV on average and was too low in 17, where r²SCAN missed by 0.13 eV."}, "notes": ["The barrier is the least energy, above the lowest form of one isolated vacancy, at which the hops that were found join into an endless path. The energy to make the vacancy, its binding to other defects, and zero-point motion are left out.", "The supercell has 48 atoms and repeats every 8.8 Å, with the crystal's lattice held. The vacancy is made by removing O²⁻, against a uniform background charge, so no polaron goes with it. The lattice is r²SCAN's, and HSE06's own could give another barrier. The potential has no notion of charge, so its own energies may be those of another charge.", "The potential's own values come from structures that the learned potential PET-MAD relaxed and DFT didn't. The potential was trained on r²SCAN, and has no notion of charge.", "HSE06 samples the supercell's whole zone with one special k-point.", "Within one search, any second potential only recalculates the energies, with no atom moved, and its figures aren't given here.", "An element's sites are numbered in the order in which the structure lists them.", "Fixed settings of the search for hops, unless a run says otherwise: BFGS relaxes the defect's forms to 0.015 eV/Å or for 150 steps, whichever comes first. A band starts with 5 to 9 images between its ends, and has springs of 1 eV/Å² and the improved tangent. FIRE moves it to 0.3 eV/Å or for 25 steps, and then, with its top image climbing and looser limits for the others, to 0.04 eV/Å or for 80 steps. A band that passes a resting place is split there. A top image that hasn't settled is then moved on its own, by BFGS. A hop is given up if its ends relax to other places, if over 0.12 eV/Å is left on its top image, or if an atom jumps over 2.2 Å between images. In a larger cell BFGS relaxes each form and saddle to 0.01 eV/Å or for 110 steps, with a saddle kept from moving along its band. Any band still running 120 minutes into the search is stopped, and so is any relaxation at 180 minutes.", "Fixed settings of DFT's correction of a hop: it takes up to 10 quasi-Newton steps, which start from the potential's force constants and move no atom over 0.2 Å. They end once the next is predicted to change the energy by under 0.02 eV, or 0.06 after the last that is allowed, and that change is added. A saddle whose first forces reach 0.15 eV/Å (rms) is also tested by a step off it, if any step is left. HSE06 takes its own such steps after the semilocal functional's, from that one's geometry and force constants wherever it has settled the cell.", "The values leave out spin–orbit coupling.", "The remaining notes are on the crystal's structure and ground state.", "In a wide-gap oxide of Ti, V, Nb, Ta, Mo or W, the gap in r²SCAN is typically 0 to 15% below the measured edge of absorption, by our tests.", "With spin–orbit coupling a gap in r²SCAN is usually too narrow, so it needn't be nearer the real one than the gap without."], "caution": "Some of these results are doubtful; see the notes after them.", "values": {"barrier_eV": 1.1, "path_crosses_the_crystal": "along c", "hops_calculated_in_DFT": [{"between": "O1 and O1", "length_Å": 2.97, "saddle_above_the_lowest_form_eV": 0.86}, {"between": "O1 and O1", "length_Å": 2.88, "direction": "in the ac plane", "saddle_above_the_lowest_form_eV": 1.1}, {"between": "O1 and O1", "length_Å": 2.77, "direction": "in the bc plane", "saddle_above_the_lowest_form_eV": 1.1}, {"between": "O2 and O1", "length_Å": 2.68, "saddle_above_the_lowest_form_eV": 1.11}, {"between": "O2 and O1", "length_Å": 2.83, "saddle_above_the_lowest_form_eV": 1.17}, {"between": "O2 and O2", "length_Å": 2.72, "direction": "in the bc plane", "saddle_above_the_lowest_form_eV": 1.5}, {"between": "O2 and O1", "length_Å": 2.85, "saddle_above_the_lowest_form_eV": 1.6}, {"between": "O2 and O1", "length_Å": 3.18, "saddle_above_the_lowest_form_eV": 2.16}], "energy_above_the_lowest_form_eV": {"O2": 0.0, "O1": 0.21}, "neighbours_of_the_moving_ion": {"at_the_limiting_saddle": "1 Ta at 1.77 Å and 4 O at 2.57 to 2.95 Å", "nearest_other_atom_there": "Lu at 2.99 Å", "nearest_Ta_there_had_they_not_moved": "1.46 Å", "nearest_Ta_when_it_is_on_its_lattice_site": "1 at 1.87 Å"}, "by_the_learned_potential_alone": {"barrier_without_size_correction_eV": null, "energies_along_the_limiting_hop_without_size_correction_eV": [0.42, 0.88, 1.29, 1.45, 1.25, 0.83, 0.43], "limiting_hop_bows_by_Å": 0.3}}, "structure": {"cell": {"a": 5.054, "b": 5.426, "c": 5.232, "beta": 96.04}, "sites": [["Lu", "2e", 0, 0.231, 0.25], ["Ta", "2f", 0.5, 0.6968, 0.25], ["O", "4g", 0.2476, 0.0832, 0.595], ["O", "4g", 0.2669, 0.4328, -0.001]], "relaxed_in": "r²SCAN", "starting_structure": "a calculated one from the Materials Project"}, "ground_state": {"method": "r²SCAN", "program": "dft", "energy_above_hull_meV_per_atom": 0, "magnetic_order": "none"}, "notes_on_the_results": {"notes": ["As the potential relaxes it in this supercell, without DFT, the vacancy is lowest at O2. It is 0.42 eV higher at O1. As DFT relaxed O2, an atom moved 0.8 Å, so its energy may be another form's.", "The barrier isn't corrected for the strain between the defect and its periodic copies, which is often worth 0.1 eV. The potential's correction, from a cell of 288 atoms (15.3 Å), wasn't applied, since the potential is too far from HSE06 here.", "For comparison, r²SCAN by the DFT code puts the limiting saddle 1.13 eV above the same form of the vacancy, in the same supercell, where HSE06 has 1.10.", "On the vacancy as r²SCAN had relaxed it, HSE06 found forces of 0.22 eV/Å (rms), and took 1 step, which moved atoms by up to 0.05 Å. On the saddle as r²SCAN had relaxed it, HSE06 found forces of 0.19 eV/Å (rms), and took 1 step, which moved atoms by up to 0.02 Å.", "The potential's own barrier has no value, since the top of a hop that may decide the barrier changes from 1.40 to 0.96 eV between supercells of 48 and 288 atoms. Taken as they stand, its energies give 1.35 eV in this supercell.", "The search follows a limited number of forms and hops, and can miss a lower path. Of 18 candidate hops, 16 were followed to a saddle."]}, "run_times": {"this_property": ["HSE06 single point, 29 runs: from 11 s (12 atoms, 3×3×3 k-mesh) to 30 s (47 atoms, 1 k-point, charged cell) on 16 vCPUs, summing to 10 min.", "r²SCAN single point, 57 runs: from 6 s (12 atoms, 3×3×3 k-mesh) to 14 s (47 atoms, 1 k-point, charged cell) on 4 vCPUs (AMD EPYC), summing to 10 min.", "The learned potential PET-MAD, relaxations and nudged elastic bands for a vacancy's hops (47 atoms, at least 16 paths, minima and saddles relaxed again with 287 atoms): 14 min on 16 vCPUs (AMD EPYC).", "The learned potential PET-MAD, finite-difference Hessian to precondition DFT's steps, 10 runs (47 atoms): 27 to 35 s each on 4 vCPUs (AMD EPYC), summing to 5.2 min.", "Together these used 7.6 vCPU-hours."]}}